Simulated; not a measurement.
{"property": "local vibrational modes of a defect", "host": "germanium", "formula": "Ge", "defect": "Bi on a site of Ge paired with C on a site of Ge", "symbol": "Bi_Ge–C_Ge", "charge": "+1", "space_group_of_the_host": "Fd-3m", "series": ["Local modes of C on a site of Ge paired with another defect, in germanium", "Local modes of Bi_Ge–C_Ge in germanium, by charge", "Local modes of Bi_Ge–C_Ge(+1) across hosts"], "method": "Every value is calculated by DFT, and not measured, in the plane-wave PAW program VASP 6.6.1, and is in the meta-GGA r²SCAN unless it's under another method's name. The cell has 64 sites, on the measured lattice (at 298 K, doi:10.1107/S0021889875010965), with a shifted 2×2×2 k-mesh, a cutoff of 500 eV and the PAW files Bi_d_GW, C_GW_new and Ge_d. Its charge has a uniform background, and its forces no correction for that. Each run began with a rough one in PBEsol, from neutral atoms, whose mismatch in charge can set off a BRMIX warning there. The form and spin that it starts from were the lowest at this charge in HSE06, in a search of many sites, shapes and spins in our DFT code, on an earlier build, in which this charge is stable for some Fermi levels. That leaves out states whose carrier spreads into the host's bands. Such a search misses a lower form in about 4% of cases. r²SCAN relaxed that start, and moved the light atom (C#1) by ±0.02 Å along three axes. The other force constants began as the perfect supercell's in r²SCAN, with guessed springs for new bonds. Those that a local mode needs were then calculated, by further moves along it, until at least 95% of it lay along calculated moves. That analysis is by our own code. To compare methods, r²SCAN, the screened hybrid HSE06 and the GGAs PBEsol and RPBE were each set to relax the defect in a cell of 64 sites with one k-point, and to move it there along the highest of those modes, up to three (only the highest of a degenerate set), allowing for a small change in their shape. All keep that one lattice. Each method's own would change its values. There is no dispersion term, spin–orbit coupling, temperature or zero-point expansion of the lattice.", "lab_check": "For modes of heavier atoms, r²SCAN passed a check against 45 measured lines in semiconductors, with none in an oxide. It found no mode for one. Its harmonic values of the rest were 2.0% off on average and 9% at worst, and its changes between defects in one host were 8% off, with the right sign in 269 of the 270 that were over 3%. HSE06 was about 2% off, and PBEsol and RPBE 3 to 4% too low. Over both H and heavier atoms, 45 isotope shifts were 4.6% off. Most of the measured lines were read in abstracts, reviews and tables, and no mode in a gap of the host's bands was among them.", "known_error": "No larger cell was tried in this host. In silicon, a cell of this size with this k-mesh mostly gave wavenumbers up to 3% lower than one of 216 sites, and another structure for H beside Pt or Ag. Harder PAW files at 950 eV changed 115 defects' modes by 0.5% on average and 7% at most. Moving every atom changed three defects' by at most 0.2%. A mode near a band's edge can count as local in one cell and not in another, and one can be missed if it's weakly localised, above all in a gap, or if it lies mostly on a displaced neighbour. Under 1,000 cm⁻¹ HSE06's values, which come from its forces, are now and then rough. ", "definitions": "A local mode here lies outside the perfect crystal's phonon bands (over 1% above their top, or in a gap and 2.5% clear of them), and has at least 30% of its kinetic energy on the light atoms and their neighbours. The defect's other atoms may have modes of their own, which are given apart, and only where they were calculated and lie over 2% above the bands. The point group is that of the atoms within about 3 Å of the defect, to 0.05 Å. Modes that it makes degenerate are given as one, at their mean, since the cell's shape and its k-points can split them, and can lower the point group too. Wavenumbers are harmonic unless they're called anharmonic, and are for each element's commonest isotope. Whether a mode shows in infrared absorption or Raman scattering isn't calculated. A light atom's force constants and own wavenumbers are with every other atom held, along its three principal axes, and aren't lines of a spectrum. Its quartiles are those of the wavenumbers among which its kinetic energy along that axis is shared once all atoms move. Inside the host's bands these are rough, since they rest mostly on the perfect crystal's force constants, and are no sharp lines. A small v is a vacancy.", "structure_in_r²SCAN": {"shape": "One C lies on a 4-fold site of Ge, with 3 Ge at 2.09 Å and 1 Bi at 2.39 Å. One Bi lies on a 4-fold site of Ge, with 1 C at 2.39 Å and 3 Ge at 2.73 Å. Those two atoms are 2.39 Å apart.", "point_group": "C3v", "atoms_Å": {"C#1": "0.000 0.000 0.000", "Ge#2": "1.307 -1.152 1.152", "Ge#3": "-1.152 -1.152 -1.307", "Ge#4": "-1.152 1.307 1.152", "Bi#5": "1.381 1.381 -1.381"}, "largest_force_left_eV/Å": 0.007}, "electrons_in_r²SCAN": {"net_spin_μB": 0, "least_gap_within_one_spin_at_the_k_point_eV": 0.62, "energies_of_other_net_spins_above_it_unrelaxed_with_64_sites_and_one_k_point_eV": {"2 μB": 0.63}}, "top_of_the_host's_phonon_bands_in_r²SCAN": "297 cm⁻¹, from the force constants of a perfect cell of 216 sites.", "local_modes": [{"r²SCAN_wavenumber_cm⁻¹": 528, "degeneracy": 2, "split_in_this_cell_into_cm⁻¹": [529, 528], "lies": "78% above the host's phonon bands", "shares_of_its_kinetic_energy": {"C#1": 0.94, "Ge#2": 0.02, "Ge#3": 0.02, "Ge#4": 0.02}, "isotopes_in_r²SCAN": [{"change": "¹³C in place of ¹²C at C#1", "wavenumber_cm⁻¹": 509, "shift_cm⁻¹": -19.4}], "by_method_with_64_sites_and_one_k_point_cm⁻¹": {"r²SCAN": 539, "HSE06": 562, "PBEsol": 539, "RPBE": 544}, "methods'_range_as_%_of_their_mean": 4.2}, {"r²SCAN_wavenumber_cm⁻¹": 466, "degeneracy": 1, "lies": "57% above the host's phonon bands", "shares_of_its_kinetic_energy": {"C#1": 0.95}, "moves_for_a_longest_of_1": {"C#1": "-0.58 -0.58 0.57"}, "changes_of_bonds_with_those_moves": {"C#1–Ge#2": -0.3, "C#1–Ge#3": -0.31, "C#1–Ge#4": -0.3, "C#1–Bi#5": 1.02}, "direction_of_C#1's_move": "0° from a ⟨111⟩ direction", "isotopes_in_r²SCAN": [{"change": "¹³C in place of ¹²C at C#1", "wavenumber_cm⁻¹": 448, "shift_cm⁻¹": -17.4}], "note": "In a cell of 64 sites with one k-point it changed its shape, or by over 6%, so its value is less sure, and the methods aren't compared on it."}], "light_atoms_in_r²SCAN": [{"atom": "C#1", "neighbours_Å": {"Ge#2": 2.089, "Ge#3": 2.089, "Ge#4": 2.089, "Bi#5": 2.393}, "principal_axes": [{"axis": "0.81 -0.49 0.33", "force_constant_eV/Å²": 11.6, "own_wavenumber_cm⁻¹": 513, "quartiles_cm⁻¹": [530, 530, 530]}, {"axis": "0.09 0.65 0.75", "force_constant_eV/Å²": 11.6, "own_wavenumber_cm⁻¹": 512, "quartiles_cm⁻¹": [530, 530, 530]}, {"axis": "0.58 0.58 -0.57", "force_constant_eV/Å²": 9.18, "own_wavenumber_cm⁻¹": 456, "quartiles_cm⁻¹": [470, 470, 470]}]}], "bonds_by_method_with_64_sites_and_one_k_point_Å": {"mean from C#1 to Ge#2, Ge#3 and Ge#4": {"r²SCAN": 2.083, "HSE06": 2.077, "PBEsol": 2.069, "RPBE": 2.075}}, "host_crystal": {"primitive_cell_Å": ["0.0000 2.8289 -2.8289", "-2.8285 -2.8288 0.0000", "0.0000 2.8289 2.8289"], "supercell_matrices": {"64 sites": [[2, 4, 2], [2, 0, 2], [2, 0, -2]]}}, "run_times": ["r²SCAN relaxation, force constants and local modes, in VASP, in the small cell, on a 2×2×2 k-mesh (64 atoms): 6,877 s on 32 vCPUs (AMD EPYC).", "r²SCAN relaxation and displacements, in VASP, in the small cell (64 atoms): 1,253 s on 16 vCPUs (Intel Xeon).", "HSE06 relaxation and displacements, in VASP, in the small cell (64 atoms): 3,499 s on 32 vCPUs (AMD EPYC).", "PBEsol relaxation and displacements, in VASP, in the small cell (64 atoms): 578 s on 16 vCPUs (AMD EPYC).", "RPBE relaxation and displacements, in VASP, in the small cell (64 atoms): 579 s on 16 vCPUs (Intel Xeon).", "r²SCAN single point at another spin, in VASP, in the small cell (64 atoms): 136 s on 32 vCPUs (AMD EPYC)."]}